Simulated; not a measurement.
{"material": "LaPd₅ on diamond(001)", "family": "contacts to diamond", "design": {"semiconductor": "diamond", "face": "(001)", "contact": "LaPd5", "termination": null}, "name": "LaPd₅ on diamond(001)", "semiconductor": "diamond", "semiconductor_face": "(001)", "contact": "LaPd5", "contact_structure": "relaxed from COD 1522597", "contact_space_group": "P6/mmm", "spin": "none, so any magnetic order is left out", "terminating_element": null, "segregated_element": null, "method": "Periodic cells of alternating semiconductor and contact, each with two interfaces and its own orientation of the contact, which takes the strain. The learned potential PET-MAD chose each cell's endings and arrangement. Our DFT code then relaxed all but the semiconductor's middle in r²SCAN (PAW, 480 eV). A barrier joins r²SCAN's Fermi level to the bulk's HSE06 band edges through the electrostatic potential in that middle, with spin–orbit coupling in the valence edge. It and the interface energy are means of the cell's two interfaces. The interface energy is against the bulk semiconductor and the strained contact, whose strain energy is the learned potential's, at the chemical potentials given, which are in the middle of any range that is left free, and against the pure element for any added atoms. That with no reservoir has each cell at the potentials that favour it least, of those that the two crystals allow. A relaxation has settled once its forces are under 0.12 eV/Å and the next step promises under 0.03 eV, or once they are under 0.35 eV/Å and two steps have gained under 0.03 eV.", "check_against_measurements": {"summary": "This method failed its comparison with measurements on such contacts. Against published hole barriers of 38 contacts on bare or terminated diamond, it was 0.62 eV off (root mean square), and 0.31 eV too high on average. The difference between two contacts or terminations was 0.66 eV off, which ties with the 0.67 eV of predicting none. Compounds and interface energies are unchecked. That comparison came before terminated faces were made to keep their order, and a rerun of most of those cases was no better. The calculated gap is 5.30 eV, against a measured 5.47 (as quoted by Baumann and Nemanich, Journal of Applied Physics 83, 2072, 1998). So these values are this method's, and aren't known to be a real contact's.", "properties": {}}, "notes": ["every interface is clean and at 0 K; the search lets the outer 3 to 4 Å of each crystal mix, which for a reactive metal can take up most or all of the contact, as that may be only 11 Å thick", "the search is short and can miss the lowest arrangement, and the barriers have no image lowering or band bending", "the k-mesh is shifted to leave out the zone's centre, so states at a band's very edge aren't sampled; a negative barrier means that the Fermi level lies in the band, and its size is rough", "VASP supplied the band edges' small steps from the k-mesh to the true extrema, and the spin–orbit shift"], "electron_barrier_eV": 4.14, "hole_barrier_eV": 1.15, "hse06_band_gap_eV": 5.3, "interface_energy_J_per_m2": 4.11, "interface_energy_with_no_reservoir_J_per_m2": 4.36, "values_are": "means over the cells", "cells_without_a_result": 0, "barrier_standard_error_eV": 0.08, "barrier_standard_error_is": "from the 0.14 eV by which such a contact's cells usually scatter", "chemical_potentials_against_the_elements_eV": {"C": 0.0, "La": -1.82, "Pd": -0.36}, "cells": [{"contact_face": "(20-21)", "contact_strains_percent": [0.0, -5.8], "area_angstrom2": 50.7, "formula": "C160La7Pd30", "electron_barrier_eV": 4.0, "hole_barrier_eV": 1.29, "interface_energy_J_per_m2": 4.09, "k_mesh": [6, 4, 1], "largest_force_eV_per_angstrom": 0.308, "relaxation_settled": true, "thickest_mixed_layer_angstrom": 0.0, "contact_atoms": 37, "contact_atoms_over_3.6_angstrom_from_the_semiconductors": 23, "structure_from_the_learned_potential": {"lattice_angstrom": [[-5.035, 0.0, 0.0], [-2.518, -10.071, 0.0], [1.402, 2.745, 31.481]], "species": ["Pd", "Pd", "Pd", "Pd", "La", "Pd", "Pd", "Pd", "Pd", "La", "Pd", "C", "C", "C", "C", "C", "C", "C", "C", "C", "C", "C", "C", "C", "C", "C", "C", "C", "C", "C", "C", "C", "C", "C", "C", "C", "C", "C", "C", "C", "C", "C", "C", "C", "C", "C", "C", "C", "C", "C", "C", "C", "C", "C", "C", "C", "C", "C", "C", "C", "C", "C", "C", "C", "C", "C", "C", "C", "C", "C", "C", "C", "C", "C", "C", "C", "C", "C", "C", "C", "C", "C", "C", "C", "C", "C", "C", "C", "C", "C", "C", "C", "C", "C", "C", "C", "C", "C", "C", "C", "C", "C", "C", "C", "C", "C", "C", "C", "C", "C", "C", "C", "C", "C", "C", "C", "C", "C", "C", "C", "C", "C", "C", "C", "C", "C", "C", "C", "C", "C", "C", "C", "C", "C", "C", "C", "C", "C", "C", "C", "C", "C", "C", "C", "C", "C", "C", "C", "C", "C", "C", "C", "C", "C", "C", "C", "C", "C", "C", "C", "C", "C", "C", "C", "C", "C", "C", "C", "C", "C", "C", "Pd", "La", "Pd", "Pd", "Pd", "Pd", "La", "Pd", "Pd", "Pd", "Pd", "Pd", "La", "Pd", "Pd", "Pd", "Pd", "Pd", "La", "Pd", "Pd", "Pd", "Pd", "Pd", "La", "Pd"], "cartesian_positions_angstrom": [[-3.704, -2.442, -13.187], [-4.953, -7.32, -12.971], [-1.219, -2.178, -12.936], [-5.178, -4.671, -12.7], [-2.565, -8.999, -11.942], [-2.502, -3.826, -10.934], [-2.543, -1.044, -10.824], [-3.814, -6.19, -10.801], [-6.336, -6.271, -10.83], [-5.016, -2.636, -10.478], [-5.055, -8.485, -10.353], [-3.364, -8.832, -8.872], [-6.705, -8.82, -8.874], [-3.292, -6.297, -8.812], [-1.733, -6.306, -8.82], [-3.299, -1.232, -8.807], [-1.756, -1.232, -8.81], [-3.274, -3.799, -8.812], [-1.766, -3.798, -8.803], [-3.684, -7.566, -8.04], [-6.391, -7.566, -8.04], [-6.295, -10.059, -8.034], [-3.78, -10.062, -8.04], [-1.356, -5.046, -8.032], [-3.683, -5.038, -8.034], [-3.68, -2.526, -8.038], [-1.363, -2.52, -8.035], [-5.033, -5.038, -7.22], [-5.037, -2.53, -7.207], [-5.039, -7.553, -7.21], [-5.038, -0.078, -7.133], [-5.032, -9.972, -7.112], [-2.519, -7.566, -7.034], [-2.523, -5.054, -7.016], [-2.524, -2.508, -7.023], [-5.036, -6.3, -6.296], [-5.035, -3.783, -6.288], [-5.036, -1.28, -6.249], [-5.037, -8.778, -6.239], [-2.522, -8.841, -6.218], [-2.515, -1.225, -6.205], [-2.52, -6.309, -6.18], [-2.52, -3.784, -6.176], [-6.285, -6.296, -5.347], [-1.249, -1.251, -5.335], [-6.299, -8.816, -5.34], [-3.787, -6.3, -5.344], [-3.783, -1.25, -5.334], [-3.791, -3.773, -5.341], [-1.248, -3.783, -5.341], [-3.781, -8.804, -5.346], [-6.29, -7.555, -4.462], [-3.789, -5.036, -4.458], [-3.782, -2.513, -4.453], [-6.285, -5.044, -4.454], [-6.298, -10.068, -4.452], [-3.779, -7.556, -4.459], [-1.254, -2.513, -4.457], [-1.251, 0.013, -4.456], [-5.036, -10.071, -3.561], [-5.036, -7.553, -3.561], [-5.036, -5.036, -3.561], [-2.518, -10.071, -3.561], [-2.518, -7.553, -3.561], [-2.518, -5.036, -3.561], [-2.518, -2.518, -3.561], [-5.036, -2.518, -3.561], [-5.036, -8.812, -2.67], [-5.036, -6.294, -2.67], [-5.036, -3.777, -2.67], [-2.518, -8.812, -2.67], [-2.518, -6.294, -2.67], [-2.518, -3.777, -2.67], [-2.518, -1.259, -2.67], [-5.036, -1.259, -2.67], [-1.259, -1.259, -1.78], [-3.777, -8.812, -1.78], [-3.777, -6.294, -1.78], [-3.777, -1.259, -1.78], [-6.294, -8.812, -1.78], [-6.294, -6.294, -1.78], [-1.259, -3.777, -1.78], [-3.777, -3.777, -1.78], [-3.777, -10.071, -0.89], [-3.777, -7.553, -0.89], [-3.777, -5.036, -0.89], [-3.777, 0.0, -0.89], [-6.294, -7.553, -0.89], [-6.294, -5.036, -0.89], [-1.259, -2.518, -0.89], [-3.777, -2.518, -0.89], [-5.036, -2.518, 0.0], [-2.518, -10.071, 0.0], [-2.518, -7.553, 0.0], [-2.518, -2.518, 0.0], [-5.036, -10.071, 0.0], [-5.036, -7.553, 0.0], [-5.036, -5.036, 0.0], [-2.518, -5.036, 0.0], [-5.036, -1.259, 0.89], [-2.518, -8.812, 0.89], [-2.518, -6.294, 0.89], [-2.518, -1.259, 0.89], [-5.036, -8.812, 0.89], [-5.036, -6.294, 0.89], [-5.036, -3.777, 0.89], [-2.518, -3.777, 0.89], [-3.777, -3.777, 1.78], [-3.777, -1.259, 1.78], [-6.294, -8.812, 1.78], [-1.259, -3.777, 1.78], [-1.259, -1.259, 1.78], [-3.777, -8.812, 1.78], [-3.777, -6.294, 1.78], [-6.294, -6.294, 1.78], [-3.777, -2.518, 2.67], [-6.294, -10.071, 2.67], [-6.294, -7.553, 2.67], [-1.259, -2.518, 2.67], [-3.777, -10.071, 2.67], [-3.777, -7.553, 2.67], [-3.777, -5.036, 2.67], [-1.259, -5.036, 2.67], [-2.518, -5.036, 3.561], [-2.518, -2.518, 3.561], [-5.036, -10.071, 3.561], [-5.036, -5.036, 3.561], [-5.036, -2.518, 3.561], [-2.518, -10.071, 3.561], [-2.518, -7.553, 3.561], [-5.036, -7.553, 3.561], [-2.506, -6.295, 4.44], [-5.036, -1.267, 4.442], [-2.512, -1.254, 4.437], [-5.047, -6.294, 4.441], [-2.512, -8.812, 4.441], [-2.508, -3.778, 4.449], [-5.038, -8.815, 4.445], [-5.039, -3.769, 4.439], [-3.779, -3.764, 5.277], [-3.78, -6.301, 5.298], [-3.776, -8.85, 5.326], [-3.776, -1.233, 5.316], [-1.257, -1.297, 5.349], [-6.287, -8.776, 5.348], [-6.292, -6.286, 5.39], [-1.251, -3.78, 5.388], [-3.785, -5.026, 6.122], [-3.776, -7.568, 6.13], [-3.775, -2.511, 6.137], [-1.263, -0.093, 6.224], [-6.285, -9.98, 6.223], [-1.254, -2.524, 6.318], [-6.298, -7.546, 6.306], [-1.262, -5.037, 6.308], [-2.614, -5.022, 7.126], [-5.038, -0.003, 7.132], [-4.953, -5.031, 7.139], [-2.628, -7.557, 7.131], [-4.941, -2.506, 7.14], [-4.932, -7.557, 7.128], [-2.606, -2.512, 7.146], [-2.512, -0.005, 7.139], [-3.035, -6.28, 7.888], [-3.007, -8.837, 7.906], [-4.542, -6.285, 7.9], [-4.544, -8.836, 7.91], [-2.998, -3.77, 7.917], [-4.554, -3.765, 7.918], [-4.624, -1.249, 7.962], [-2.929, -1.241, 7.97], [-1.256, -1.581, 9.447], [-6.321, -7.433, 9.572], [-2.469, -3.889, 9.897], [-4.986, -3.782, 9.935], [-3.756, -9.018, 9.921], [-3.806, -6.237, 10.028], [-3.739, -1.067, 11.034], [-6.147, -5.4, 11.792], [-5.074, -7.893, 12.035], [-1.375, -2.742, 12.076], [-2.588, -7.638, 12.266], [-1.139, -0.072, 12.42], [-3.679, -4.784, 13.19], [-6.248, -9.442, 13.85], [-4.674, -1.876, 13.911], [-6.026, -6.721, 14.276], [-2.16, -1.523, 14.49], [-1.19, -4.026, 14.564], [-3.704, -8.689, 15.285], [-3.684, -3.288, 16.004], [-5.156, -5.492, 16.583], [-3.941, -0.606, 16.292], [-2.636, -5.751, 16.177], [-6.19, -7.963, 16.727], [-1.204, -2.537, 17.382], [-3.751, -7.258, 18.164]]}, "structure_relaxed_in_r2scan": {"lattice_angstrom": [[-5.035, 0.0, 0.0], [-2.518, -10.071, 0.0], [1.415, 2.755, 31.502]], "species": ["Pd", "Pd", "Pd", "Pd", "La", "Pd", "Pd", "Pd", "Pd", "La", "Pd", "C", "C", "C", "C", "C", "C", "C", "C", "C", "C", "C", "C", "C", "C", "C", "C", "C", "C", "C", "C", "C", "C", "C", "C", "C", "C", "C", "C", "C", "C", "C", "C", "C", "C", "C", "C", "C", "C", "C", "C", "C", "C", "C", "C", "C", "C", "C", "C", "C", "C", "C", "C", "C", "C", "C", "C", "C", "C", "C", "C", "C", "C", "C", "C", "C", "C", "C", "C", "C", "C", "C", "C", "C", "C", "C", "C", "C", "C", "C", "C", "C", "C", "C", "C", "C", "C", "C", "C", "C", "C", "C", "C", "C", "C", "C", "C", "C", "C", "C", "C", "C", "C", "C", "C", "C", "C", "C", "C", "C", "C", "C", "C", "C", "C", "C", "C", "C", "C", "C", "C", "C", "C", "C", "C", "C", "C", "C", "C", "C", "C", "C", "C", "C", "C", "C", "C", "C", "C", "C", "C", "C", "C", "C", "C", "C", "C", "C", "C", "C", "C", "C", "C", "C", "C", "C", "C", "C", "C", "C", "C", "Pd", "La", "Pd", "Pd", "Pd", "Pd", "La", "Pd", "Pd", "Pd", "Pd", "Pd", "La", "Pd", "Pd", "Pd", "Pd", "Pd", "La", "Pd", "Pd", "Pd", "Pd", "Pd", "La", "Pd"], "cartesian_positions_angstrom": [[-3.734, -2.413, -13.163], [-4.952, -7.306, -12.995], [-1.252, -2.149, -12.943], [-5.189, -4.64, -12.665], [-2.586, -8.942, -12.04], [-2.498, -3.854, -10.913], [-2.539, -1.0, -10.832], [-3.816, -6.207, -10.795], [-6.351, -6.298, -10.843], [-5.02, -2.555, -10.482], [-5.036, -8.437, -10.3], [-3.338, -8.818, -8.857], [-6.739, -8.82, -8.852], [-3.298, -6.301, -8.812], [-1.751, -6.305, -8.819], [-3.28, -1.217, -8.796], [-1.758, -1.22, -8.801], [-3.26, -3.789, -8.806], [-1.759, -3.788, -8.802], [-3.684, -7.558, -8.033], [-6.394, -7.558, -8.032], [-6.3, -10.052, -8.037], [-3.772, -10.051, -8.042], [-1.345, -5.044, -8.047], [-3.686, -5.042, -8.04], [-3.676, -2.507, -8.037], [-1.354, -2.508, -8.035], [-5.035, -5.04, -7.238], [-5.032, -2.525, -7.218], [-5.036, -7.534, -7.218], [-5.036, -0.076, -7.128], [-5.035, -9.97, -7.118], [-2.522, -7.565, -7.03], [-2.514, -5.049, -7.024], [-2.515, -2.506, -7.023], [-5.035, -6.284, -6.292], [-5.034, -3.785, -6.301], [-5.036, -1.286, -6.25], [-5.036, -8.767, -6.246], [-2.517, -8.836, -6.217], [-2.517, -1.224, -6.212], [-2.519, -6.304, -6.174], [-2.516, -3.78, -6.181], [-6.281, -6.296, -5.339], [-1.255, -1.251, -5.339], [-6.293, -8.807, -5.342], [-3.791, -6.294, -5.337], [-3.781, -1.254, -5.34], [-3.79, -3.773, -5.344], [-1.244, -3.775, -5.342], [-3.778, -8.806, -5.343], [-6.289, -7.554, -4.447], [-3.79, -5.032, -4.453], [-3.783, -2.514, -4.452], [-6.28, -5.036, -4.453], [-6.294, -10.063, -4.45], [-3.782, -7.553, -4.448], [-1.252, -2.513, -4.453], [-1.26, 0.01, -4.45], [-5.036, -10.071, -3.561], [-5.036, -7.553, -3.561], [-5.036, -5.036, -3.561], [-2.518, -10.071, -3.561], [-2.518, -7.553, -3.561], [-2.518, -5.036, -3.561], [-2.518, -2.518, -3.561], [-5.036, -2.518, -3.561], [-5.036, -8.812, -2.67], [-5.036, -6.294, -2.67], [-5.036, -3.777, -2.67], [-2.518, -8.812, -2.67], [-2.518, -6.294, -2.67], [-2.518, -3.777, -2.67], [-2.518, -1.259, -2.67], [-5.036, -1.259, -2.67], [-1.259, -1.259, -1.78], [-3.777, -8.812, -1.78], [-3.777, -6.294, -1.78], [-3.777, -1.259, -1.78], [-6.294, -8.812, -1.78], [-6.294, -6.294, -1.78], [-1.259, -3.777, -1.78], [-3.777, -3.777, -1.78], [-3.777, -10.071, -0.89], [-3.777, -7.553, -0.89], [-3.777, -5.036, -0.89], [-3.777, 0.0, -0.89], [-6.294, -7.553, -0.89], [-6.294, -5.036, -0.89], [-1.259, -2.518, -0.89], [-3.777, -2.518, -0.89], [-5.036, -2.518, 0.0], [-2.518, -10.071, 0.0], [-2.518, -7.553, 0.0], [-2.518, -2.518, 0.0], [-5.036, -10.071, 0.0], [-5.036, -7.553, 0.0], [-5.036, -5.036, 0.0], [-2.518, -5.036, 0.0], [-5.036, -1.259, 0.89], [-2.518, -8.812, 0.89], [-2.518, -6.294, 0.89], [-2.518, -1.259, 0.89], [-5.036, -8.812, 0.89], [-5.036, -6.294, 0.89], [-5.036, -3.777, 0.89], [-2.518, -3.777, 0.89], [-3.777, -3.777, 1.78], [-3.777, -1.259, 1.78], [-6.294, -8.812, 1.78], [-1.259, -3.777, 1.78], [-1.259, -1.259, 1.78], [-3.777, -8.812, 1.78], [-3.777, -6.294, 1.78], [-6.294, -6.294, 1.78], [-3.777, -2.518, 2.67], [-6.294, -10.071, 2.67], [-6.294, -7.553, 2.67], [-1.259, -2.518, 2.67], [-3.777, -10.071, 2.67], [-3.777, -7.553, 2.67], [-3.777, -5.036, 2.67], [-1.259, -5.036, 2.67], [-2.518, -5.036, 3.561], [-2.518, -2.518, 3.561], [-5.036, -10.071, 3.561], [-5.036, -5.036, 3.561], [-5.036, -2.518, 3.561], [-2.518, -10.071, 3.561], [-2.518, -7.553, 3.561], [-5.036, -7.553, 3.561], [-2.512, -6.294, 4.453], [-5.04, -1.26, 4.446], [-2.522, -1.26, 4.448], [-5.05, -6.294, 4.452], [-2.517, -8.812, 4.451], [-2.506, -3.776, 4.449], [-5.038, -8.812, 4.45], [-5.044, -3.776, 4.452], [-3.774, -3.766, 5.289], [-3.781, -6.294, 5.293], [-3.778, -8.843, 5.326], [-3.782, -1.233, 5.323], [-1.262, -1.298, 5.35], [-6.295, -8.785, 5.358], [-6.298, -6.288, 5.408], [-1.259, -3.78, 5.403], [-3.789, -5.023, 6.135], [-3.778, -7.563, 6.139], [-3.777, -2.502, 6.14], [-1.256, -0.099, 6.228], [-6.292, -9.994, 6.235], [-1.262, -2.528, 6.327], [-6.298, -7.548, 6.328], [-1.263, -5.032, 6.341], [-2.613, -5.022, 7.148], [-5.027, -0.015, 7.149], [-4.957, -5.025, 7.16], [-2.618, -7.557, 7.15], [-4.94, -2.508, 7.142], [-4.941, -7.556, 7.147], [-2.615, -2.511, 7.146], [-2.521, -0.017, 7.15], [-3.033, -6.275, 7.92], [-3.014, -8.85, 7.907], [-4.535, -6.278, 7.915], [-4.538, -8.848, 7.912], [-3.004, -3.767, 7.925], [-4.552, -3.762, 7.931], [-4.593, -1.249, 7.966], [-2.958, -1.248, 7.968], [-1.262, -1.63, 9.413], [-6.311, -7.512, 9.593], [-2.484, -3.859, 9.908], [-4.984, -3.77, 9.955], [-3.756, -9.067, 9.944], [-3.797, -6.212, 10.027], [-3.712, -1.125, 11.151], [-6.147, -5.43, 11.776], [-5.044, -7.92, 12.056], [-1.347, -2.764, 12.108], [-2.562, -7.659, 12.272], [-1.096, -0.085, 12.425], [-3.691, -4.864, 13.266], [-6.25, -9.454, 13.862], [-4.677, -1.884, 13.977], [-6.013, -6.731, 14.287], [-2.162, -1.525, 14.486], [-1.202, -4.038, 14.546], [-3.699, -8.692, 15.307], [-3.68, -3.276, 16.068], [-5.236, -5.432, 16.634], [-3.908, -0.584, 16.327], [-2.716, -5.788, 16.133], [-6.184, -7.932, 16.752], [-1.192, -2.45, 17.348], [-3.787, -7.23, 18.19]]}}, {"contact_face": "(20-21)", "contact_strains_percent": [6.7, -0.6], "area_angstrom2": 57.1, "formula": "C179La7Pd30", "electron_barrier_eV": 4.23, "hole_barrier_eV": 1.06, "interface_energy_J_per_m2": 4.12, "k_mesh": [6, 4, 1], "largest_force_eV_per_angstrom": 0.209, "relaxation_settled": true, "thickest_mixed_layer_angstrom": 0.0, "contact_atoms": 37, "contact_atoms_over_3.6_angstrom_from_the_semiconductors": 23, "structure_from_the_learned_potential": {"lattice_angstrom": [[2.518, 5.035, 0.0], [-10.071, 2.518, 0.0], [0.706, -2.267, 30.709]], "species": ["Pd", "Pd", "Pd", "Pd", "La", "Pd", "Pd", "Pd", "La", "Pd", "Pd", "C", "C", "C", "C", "C", "C", "C", "C", "C", "C", "C", "C", "C", "C", "C", "C", "C", "C", "C", "C", "C", "C", "C", "C", "C", "C", "C", "C", "C", "C", "C", "C", "C", "C", "C", "C", "C", "C", "C", "C", "C", "C", "C", "C", "C", "C", "C", "C", "C", "C", "C", "C", "C", "C", "C", "C", "C", "C", "C", "C", "C", "C", "C", "C", "C", "C", "C", "C", "C", "C", "C", "C", "C", "C", "C", "C", "C", "C", "C", "C", "C", "C", "C", "C", "C", "C", "C", "C", "C", "C", "C", "C", "C", "C", "C", "C", "C", "C", "C", "C", "C", "C", "C", "C", "C", "C", "C", "C", "C", "C", "C", "C", "C", "C", "C", "C", "C", "C", "C", "C", "C", "C", "C", "C", "C", "C", "C", "C", "C", "C", "C", "C", "C", "C", "C", "C", "C", "C", "C", "C", "C", "C", "C", "C", "C", "C", "C", "C", "C", "C", "C", "C", "C", "C", "C", "C", "C", "C", "C", "C", "C", "C", "C", "C", "C", "C", "C", "C", "C", "C", "C", "C", "C", "C", "C", "C", "C", "C", "C", "La", "Pd", "Pd", "Pd", "Pd", "Pd", "La", "Pd", "Pd", "Pd", "Pd", "Pd", "La", "Pd", "Pd", "Pd", "Pd", "Pd", "La", "Pd", "Pd", "Pd", "Pd", "Pd", "La", "Pd"], "cartesian_positions_angstrom": [[-3.176, 1.791, -11.95], [-1.936, 4.183, -11.956], [-8.401, 2.79, -11.847], [-3.883, 6.104, -11.747], [1.413, 4.206, -10.7], [-6.563, 3.284, -10.001], [-3.809, 3.885, -9.952], [-1.419, 2.453, -9.856], [-2.035, 6.117, -9.63], [-5.891, 6.071, -9.524], [-9.086, 3.912, -9.513], [-8.806, 2.488, -8.065], [1.256, 4.52, -7.987], [-6.293, 3.064, -7.948], [1.248, 2.905, -7.931], [-6.29, 4.664, -7.898], [-3.772, 3.048, -7.901], [-1.257, 3.0, -7.895], [-3.769, 4.563, -7.883], [-1.24, 4.528, -7.883], [-7.55, 7.474, -7.215], [-7.562, 2.595, -7.201], [-5.043, 2.631, -7.156], [0.025, 4.924, -7.15], [-2.52, 2.615, -7.132], [-7.558, 5.038, -7.115], [-2.497, 4.941, -7.111], [-5.024, 4.969, -7.106], [-0.004, 2.601, -7.108], [-2.523, 1.255, -6.327], [-5.026, 1.266, -6.311], [-0.03, 1.255, -6.311], [-5.004, 6.301, -6.304], [-7.485, 6.28, -6.214], [-7.626, 3.788, -6.214], [-5.051, 3.788, -6.122], [0.016, 3.769, -6.121], [-2.515, 3.77, -6.108], [-3.769, 1.267, -5.389], [-3.769, 6.301, -5.389], [-1.268, 1.252, -5.395], [-6.26, 6.302, -5.353], [-8.846, 3.771, -5.358], [-6.325, 3.78, -5.322], [1.286, 3.773, -5.319], [-3.782, 3.773, -5.283], [-1.251, 3.781, -5.278], [1.267, 5.038, -4.457], [-8.812, 2.519, -4.454], [-6.305, 2.513, -4.458], [-1.26, 2.507, -4.445], [-3.776, 2.509, -4.442], [-1.255, 5.051, -4.445], [-3.779, 5.048, -4.446], [-6.29, 5.04, -4.447], [1.256, 2.512, -4.445], [-7.553, 2.518, -3.561], [-7.553, 5.036, -3.561], [-5.036, 2.518, -3.561], [-5.036, 5.036, -3.561], [-2.518, 2.518, -3.561], [-2.518, 5.036, -3.561], [0.0, 0.0, -3.561], [0.0, 2.518, -3.561], [0.0, 5.036, -3.561], [-7.553, 3.777, -2.67], [-7.553, 6.294, -2.67], [-5.036, 3.777, -2.67], [-5.036, 6.294, -2.67], [-2.518, 3.777, -2.67], [-5.036, 1.259, -2.67], [0.0, 1.259, -2.67], [0.0, 3.777, -2.67], [-2.518, 1.259, -2.67], [-3.777, 6.294, -1.78], [-6.294, 3.777, -1.78], [-3.777, 1.259, -1.78], [-3.777, 3.777, -1.78], [-1.259, 1.259, -1.78], [-1.259, 3.777, -1.78], [-6.294, 6.294, -1.78], [-8.812, 3.777, -1.78], [1.259, 3.777, -1.78], [-6.294, 2.518, -0.89], [-6.294, 5.036, -0.89], [-3.777, 2.518, -0.89], [-3.777, 5.036, -0.89], [-1.259, 2.518, -0.89], [-1.259, 5.036, -0.89], [-8.812, 2.518, -0.89], [1.259, 2.518, -0.89], [1.259, 5.036, -0.89], [-2.518, 5.036, 0.0], [-5.036, 2.518, 0.0], [0.0, 5.036, 0.0], [-2.518, 2.518, 0.0], [0.0, 0.0, 0.0], [0.0, 2.518, 0.0], [-5.036, 5.036, 0.0], [-7.553, 2.518, 0.0], [-7.553, 5.036, 0.0], [-2.518, 6.294, 0.89], [-5.036, 3.777, 0.89], [-2.518, 1.259, 0.89], [-2.518, 3.777, 0.89], [0.0, 1.259, 0.89], [0.0, 3.777, 0.89], [-5.036, 6.294, 0.89], [-7.553, 3.777, 0.89], [-7.553, 6.294, 0.89], [-1.259, 3.777, 1.78], [-3.777, 1.259, 1.78], [1.259, 3.777, 1.78], [-1.259, 1.259, 1.78], [-6.294, 6.294, 1.78], [-8.812, 3.777, 1.78], [-3.777, 3.777, 1.78], [-3.777, 6.294, 1.78], [-6.294, 3.777, 1.78], [-1.259, 5.036, 2.67], [-3.777, 2.518, 2.67], [1.259, 5.036, 2.67], [-1.259, 2.518, 2.67], [-8.812, 2.518, 2.67], [1.259, 2.518, 2.67], [-3.777, 5.036, 2.67], [-6.294, 2.518, 2.67], [-6.294, 5.036, 2.67], [0.0, 2.518, 3.561], [0.0, 5.036, 3.561], [-7.553, 5.036, 3.561], [0.0, 0.0, 3.561], [-5.036, 5.036, 3.561], [-7.553, 2.518, 3.561], [-2.518, 2.518, 3.561], [-2.518, 5.036, 3.561], [-5.036, 2.518, 3.561], [-0.006, 3.771, 4.446], [-5.028, 6.305, 4.446], [-7.547, 6.297, 4.444], [-2.521, 1.269, 4.459], [-2.517, 3.765, 4.446], [-5.029, 1.267, 4.456], [-5.04, 3.764, 4.452], [-0.0, 1.262, 4.453], [-7.55, 3.772, 4.457], [1.253, 3.756, 5.325], [-6.282, 6.314, 5.329], [-1.266, 3.763, 5.341], [-3.769, 6.305, 5.338], [-3.773, 1.267, 5.355], [-6.298, 3.76, 5.353], [-3.778, 3.766, 5.337], [-1.255, 1.261, 5.348], [-8.811, 3.785, 5.341], [-3.782, 5.034, 6.185], [-1.258, 5.025, 6.187], [-6.312, 5.053, 6.18], [1.283, 5.014, 6.186], [-8.773, 2.531, 6.236], [1.226, 2.515, 6.236], [-6.268, 2.502, 6.278], [-1.277, 2.518, 6.282], [-3.776, 2.522, 6.292], [-5.053, 5.046, 7.026], [0.014, 5.019, 7.017], [-2.522, 5.019, 7.038], [-9.983, 2.515, 7.104], [-7.634, 5.054, 7.097], [-5.024, 2.51, 7.221], [-7.521, 2.517, 7.198], [-0.021, 2.512, 7.204], [-2.527, 2.502, 7.228], [-7.436, 3.836, 7.96], [-0.063, 1.197, 7.988], [-5.021, 3.859, 8.024], [-7.549, 6.3, 8.007], [-2.536, 1.153, 8.021], [-5.026, 6.214, 8.036], [-0.02, 3.854, 8.033], [-2.527, 6.188, 8.046], [-2.524, 3.845, 8.076], [-6.307, 4.285, 8.706], [-1.236, 0.746, 8.744], [1.266, 4.243, 8.776], [-1.25, 5.781, 8.804], [-3.803, 4.25, 8.829], [-3.786, 5.813, 8.835], [-6.306, 5.845, 8.818], [-1.266, 4.226, 8.842], [-8.728, 4.284, 10.234], [-4.748, 3.916, 10.71], [-3.5, 1.472, 10.678], [1.256, 5.012, 10.762], [-3.705, 6.499, 10.786], [-6.389, 6.333, 10.886], [-1.858, 3.865, 11.806], [-6.938, 3.572, 12.477], [-4.675, 2.245, 12.874], [1.73, 3.42, 12.9], [0.385, 0.844, 12.795], [-2.294, 0.828, 13.14], [-5.154, 5.778, 13.835], [-0.45, 3.006, 14.39], [-3.088, 2.786, 14.909], [-8.2, 4.073, 14.842], [-1.952, 5.372, 14.728], [-5.766, 2.912, 15.18], [1.464, 5.194, 15.785], [-3.98, 4.891, 16.464], [-6.62, 5.068, 16.712], [-1.509, 3.715, 16.796], [-7.704, 2.446, 16.937], [0.851, 2.377, 17.185], [-4.653, 1.799, 17.703], [-7.329, 7.132, 18.439]]}, "structure_relaxed_in_r2scan": {"lattice_angstrom": [[2.518, 5.035, 0.0], [-10.071, 2.518, 0.0], [0.717, -2.346, 30.714]], "species": ["Pd", "Pd", "Pd", "Pd", "La", "Pd", "Pd", "Pd", "La", "Pd", "Pd", "C", "C", "C", "C", "C", "C", "C", "C", "C", "C", "C", "C", "C", "C", "C", "C", "C", "C", "C", "C", "C", "C", "C", "C", "C", "C", "C", "C", "C", "C", "C", "C", "C", "C", "C", "C", "C", "C", "C", "C", "C", "C", "C", "C", "C", "C", "C", "C", "C", "C", "C", "C", "C", "C", "C", "C", "C", "C", "C", "C", "C", "C", "C", "C", "C", "C", "C", "C", "C", "C", "C", "C", "C", "C", "C", "C", "C", "C", "C", "C", "C", "C", "C", "C", "C", "C", "C", "C", "C", "C", "C", "C", "C", "C", "C", "C", "C", "C", "C", "C", "C", "C", "C", "C", "C", "C", "C", "C", "C", "C", "C", "C", "C", "C", "C", "C", "C", "C", "C", "C", "C", "C", "C", "C", "C", "C", "C", "C", "C", "C", "C", "C", "C", "C", "C", "C", "C", "C", "C", "C", "C", "C", "C", "C", "C", "C", "C", "C", "C", "C", "C", "C", "C", "C", "C", "C", "C", "C", "C", "C", "C", "C", "C", "C", "C", "C", "C", "C", "C", "C", "C", "C", "C", "C", "C", "C", "C", "C", "C", "La", "Pd", "Pd", "Pd", "Pd", "Pd", "La", "Pd", "Pd", "Pd", "Pd", "Pd", "La", "Pd", "Pd", "Pd", "Pd", "Pd", "La", "Pd", "Pd", "Pd", "Pd", "Pd", "La", "Pd"], "cartesian_positions_angstrom": [[-3.03, 1.727, -11.974], [-1.908, 4.166, -11.947], [-8.293, 2.848, -11.872], [-3.911, 6.047, -11.676], [1.501, 4.24, -10.703], [-6.52, 3.27, -9.977], [-3.752, 3.845, -9.926], [-1.366, 2.474, -9.818], [-1.929, 6.084, -9.671], [-5.888, 6.091, -9.532], [-9.033, 3.921, -9.522], [-8.809, 2.5, -8.054], [1.251, 4.557, -8.026], [-6.305, 3.073, -7.943], [1.244, 2.89, -7.939], [-6.303, 4.648, -7.908], [-3.765, 3.055, -7.901], [-1.25, 3.011, -7.879], [-3.779, 4.548, -7.876], [-1.24, 4.52, -7.884], [-7.553, 7.481, -7.22], [-7.569, 2.586, -7.195], [-5.046, 2.63, -7.164], [0.025, 4.923, -7.152], [-2.512, 2.608, -7.128], [-7.566, 5.037, -7.121], [-2.507, 4.941, -7.124], [-5.035, 4.965, -7.115], [0.001, 2.602, -7.105], [-2.515, 1.25, -6.336], [-5.036, 1.265, -6.335], [-0.023, 1.265, -6.311], [-5.008, 6.297, -6.306], [-7.497, 6.281, -6.226], [-7.622, 3.796, -6.214], [-5.051, 3.785, -6.128], [0.021, 3.775, -6.124], [-2.519, 3.77, -6.112], [-3.776, 1.259, -5.406], [-3.768, 6.3, -5.393], [-1.264, 1.257, -5.398], [-6.266, 6.298, -5.36], [-8.844, 3.773, -5.353], [-6.324, 3.781, -5.313], [1.286, 3.777, -5.313], [-3.783, 3.774, -5.278], [-1.252, 3.779, -5.28], [1.267, 5.044, -4.459], [-8.814, 2.517, -4.459], [-6.302, 2.514, -4.457], [-1.259, 2.508, -4.446], [-3.777, 2.504, -4.448], [-1.258, 5.047, -4.448], [-3.776, 5.047, -4.445], [-6.293, 5.042, -4.445], [1.258, 2.515, -4.444], [-7.553, 2.518, -3.561], [-7.553, 5.036, -3.561], [-5.036, 2.518, -3.561], [-5.036, 5.036, -3.561], [-2.518, 2.518, -3.561], [-2.518, 5.036, -3.561], [0.0, 0.0, -3.561], [0.0, 2.518, -3.561], [0.0, 5.036, -3.561], [-7.553, 3.777, -2.67], [-7.553, 6.294, -2.67], [-5.036, 3.777, -2.67], [-5.036, 6.294, -2.67], [-2.518, 3.777, -2.67], [-5.036, 1.259, -2.67], [0.0, 1.259, -2.67], [0.0, 3.777, -2.67], [-2.518, 1.259, -2.67], [-3.777, 6.294, -1.78], [-6.294, 3.777, -1.78], [-3.777, 1.259, -1.78], [-3.777, 3.777, -1.78], [-1.259, 1.259, -1.78], [-1.259, 3.777, -1.78], [-6.294, 6.294, -1.78], [-8.812, 3.777, -1.78], [1.259, 3.777, -1.78], [-6.294, 2.518, -0.89], [-6.294, 5.036, -0.89], [-3.777, 2.518, -0.89], [-3.777, 5.036, -0.89], [-1.259, 2.518, -0.89], [-1.259, 5.036, -0.89], [-8.812, 2.518, -0.89], [1.259, 2.518, -0.89], [1.259, 5.036, -0.89], [-2.518, 5.036, 0.0], [-5.036, 2.518, 0.0], [0.0, 5.036, 0.0], [-2.518, 2.518, 0.0], [0.0, 0.0, 0.0], [0.0, 2.518, 0.0], [-5.036, 5.036, 0.0], [-7.553, 2.518, 0.0], [-7.553, 5.036, 0.0], [-2.518, 6.294, 0.89], [-5.036, 3.777, 0.89], [-2.518, 1.259, 0.89], [-2.518, 3.777, 0.89], [0.0, 1.259, 0.89], [0.0, 3.777, 0.89], [-5.036, 6.294, 0.89], [-7.553, 3.777, 0.89], [-7.553, 6.294, 0.89], [-1.259, 3.777, 1.78], [-3.777, 1.259, 1.78], [1.259, 3.777, 1.78], [-1.259, 1.259, 1.78], [-6.294, 6.294, 1.78], [-8.812, 3.777, 1.78], [-3.777, 3.777, 1.78], [-3.777, 6.294, 1.78], [-6.294, 3.777, 1.78], [-1.259, 5.036, 2.67], [-3.777, 2.518, 2.67], [1.259, 5.036, 2.67], [-1.259, 2.518, 2.67], [-8.812, 2.518, 2.67], [1.259, 2.518, 2.67], [-3.777, 5.036, 2.67], [-6.294, 2.518, 2.67], [-6.294, 5.036, 2.67], [0.0, 2.518, 3.561], [0.0, 5.036, 3.561], [-7.553, 5.036, 3.561], [0.0, 0.0, 3.561], [-5.036, 5.036, 3.561], [-7.553, 2.518, 3.561], [-2.518, 2.518, 3.561], [-2.518, 5.036, 3.561], [-5.036, 2.518, 3.561], [-0.004, 3.771, 4.444], [-5.031, 6.301, 4.444], [-7.558, 6.295, 4.443], [-2.516, 1.269, 4.458], [-2.521, 3.763, 4.451], [-5.028, 1.269, 4.451], [-5.039, 3.765, 4.455], [0.002, 1.263, 4.456], [-7.554, 3.775, 4.454], [1.248, 3.777, 5.329], [-6.289, 6.304, 5.32], [-1.264, 3.759, 5.338], [-3.769, 6.303, 5.333], [-3.773, 1.269, 5.352], [-6.301, 3.768, 5.35], [-3.78, 3.76, 5.345], [-1.252, 1.272, 5.354], [-8.811, 3.78, 5.346], [-3.782, 5.03, 6.179], [-1.263, 5.025, 6.182], [-6.314, 5.049, 6.186], [1.28, 5.032, 6.197], [-8.767, 2.518, 6.23], [1.219, 2.528, 6.234], [-6.279, 2.505, 6.278], [-1.276, 2.525, 6.296], [-3.778, 2.517, 6.303], [-5.054, 5.043, 7.024], [0.009, 5.028, 7.022], [-2.527, 5.027, 7.037], [-9.974, 2.507, 7.093], [-7.643, 5.067, 7.087], [-5.033, 2.513, 7.231], [-7.526, 2.515, 7.196], [-0.024, 2.516, 7.211], [-2.526, 2.517, 7.246], [-7.442, 3.853, 7.934], [-0.028, 1.192, 7.998], [-5.029, 3.849, 8.052], [-7.543, 6.301, 8.009], [-2.518, 1.168, 8.036], [-5.037, 6.207, 8.032], [-0.011, 3.861, 8.042], [-2.519, 6.201, 8.04], [-2.522, 3.861, 8.085], [-6.34, 4.276, 8.704], [-1.222, 0.733, 8.746], [1.278, 4.259, 8.769], [-1.258, 5.791, 8.797], [-3.8, 4.273, 8.838], [-3.784, 5.817, 8.821], [-6.312, 5.832, 8.822], [-1.255, 4.263, 8.846], [-8.796, 4.327, 10.328], [-4.53, 3.932, 10.805], [-3.52, 1.33, 10.703], [1.305, 5.019, 10.757], [-3.73, 6.593, 10.718], [-6.362, 6.324, 10.872], [-1.934, 3.84, 12.016], [-6.842, 3.657, 12.46], [-4.702, 2.11, 12.876], [1.674, 3.393, 12.864], [0.427, 0.763, 12.836], [-2.248, 0.807, 13.146], [-5.122, 5.906, 13.934], [-0.384, 2.904, 14.518], [-3.048, 2.754, 14.896], [-8.128, 4.056, 14.825], [-1.851, 5.32, 14.807], [-5.698, 3.031, 15.112], [1.514, 5.121, 15.816], [-3.948, 4.776, 16.498], [-6.591, 5.125, 16.692], [-1.516, 3.635, 16.884], [-7.584, 2.416, 16.914], [0.884, 2.264, 17.166], [-4.554, 1.697, 17.599], [-7.167, 7.14, 18.51]]}}, {"contact_face": "(10-12)", "contact_strains_percent": [-2.0, -5.8], "area_angstrom2": 50.7, "formula": "C176La7Pd31", "electron_barrier_eV": 4.19, "hole_barrier_eV": 1.1, "interface_energy_J_per_m2": 4.11, "k_mesh": [6, 4, 1], "largest_force_eV_per_angstrom": 0.256, "relaxation_settled": true, "thickest_mixed_layer_angstrom": 0.0, "contact_atoms": 38, "contact_atoms_over_3.6_angstrom_from_the_semiconductors": 22, "structure_from_the_learned_potential": {"lattice_angstrom": [[5.035, 0.0, 0.0], [0.0, 10.071, 0.0], [0.035, -4.582, 33.683]], "species": ["Pd", "Pd", "Pd", "La", "Pd", "Pd", "Pd", "Pd", "Pd", "La", "Pd", "C", "C", "C", "C", "C", "C", "C", "C", "C", "C", "C", "C", "C", "C", "C", "C", "C", "C", "C", "C", "C", "C", "C", "C", "C", "C", "C", "C", "C", "C", "C", "C", "C", "C", "C", "C", "C", "C", "C", "C", "C", "C", "C", "C", "C", "C", "C", "C", "C", "C", "C", "C", "C", "C", "C", "C", "C", "C", "C", "C", "C", "C", "C", "C", "C", "C", "C", "C", "C", "C", "C", "C", "C", "C", "C", "C", "C", "C", "C", "C", "C", "C", "C", "C", "C", "C", "C", "C", "C", "C", "C", "C", "C", "C", "C", "C", "C", "C", "C", "C", "C", "C", "C", "C", "C", "C", "C", "C", "C", "C", "C", "C", "C", "C", "C", "C", "C", "C", "C", "C", "C", "C", "C", "C", "C", "C", "C", "C", "C", "C", "C", "C", "C", "C", "C", "C", "C", "C", "C", "C", "C", "C", "C", "C", "C", "C", "C", "C", "C", "C", "C", "C", "C", "C", "C", "C", "C", "C", "C", "C", "C", "C", "C", "C", "C", "C", "C", "C", "C", "C", "C", "C", "C", "C", "C", "C", "Pd", "La", "Pd", "Pd", "Pd", "Pd", "Pd", "La", "Pd", "Pd", "Pd", "Pd", "La", "Pd", "Pd", "Pd", "Pd", "Pd", "La", "Pd", "Pd", "Pd", "Pd", "Pd", "La", "Pd", "Pd"], "cartesian_positions_angstrom": [[3.919, 0.628, -13.314], [1.393, 0.328, -13.227], [2.514, 5.013, -12.889], [5.03, 3.516, -12.183], [4.939, 8.468, -12.179], [2.514, 1.997, -11.488], [1.232, 6.397, -10.877], [3.783, 6.377, -10.867], [0.011, 1.02, -10.802], [2.514, 9.231, -10.64], [2.507, 4.204, -10.219], [0.826, 3.778, -8.857], [4.208, 3.784, -8.854], [4.248, 6.308, -8.821], [0.781, 6.305, -8.825], [0.756, 1.246, -8.797], [4.281, 1.253, -8.795], [0.735, 8.804, -8.752], [4.302, 8.806, -8.753], [3.867, 2.527, -8.06], [1.166, 2.52, -8.06], [1.16, 5.036, -8.04], [3.879, 5.037, -8.033], [3.871, 7.556, -8.017], [1.163, 7.549, -8.021], [3.874, 10.068, -8.02], [1.161, 10.065, -8.015], [2.518, 2.513, -7.244], [2.518, 5.049, -7.217], [2.519, -0.002, -7.212], [2.516, 7.558, -7.21], [5.035, 2.529, -7.04], [5.039, 5.039, -7.029], [5.034, 0.012, -6.994], [5.038, 7.536, -7.001], [2.519, 1.264, -6.292], [2.515, 3.775, -6.304], [2.519, 6.301, -6.279], [2.519, 8.818, -6.279], [5.029, 3.779, -6.187], [-0.004, 1.269, -6.176], [5.03, 6.288, -6.17], [-0.002, 8.811, -6.167], [1.271, 3.781, -5.348], [3.757, 3.777, -5.346], [1.27, 6.294, -5.332], [1.272, 1.269, -5.342], [3.761, 6.292, -5.323], [3.758, 1.265, -5.342], [3.762, 8.81, -5.334], [1.271, 8.814, -5.335], [3.76, 5.031, -4.444], [3.761, 2.518, -4.451], [1.275, 2.526, -4.452], [1.274, 5.035, -4.446], [1.278, 0.006, -4.449], [3.762, 7.558, -4.442], [1.273, 7.556, -4.446], [3.761, 0.002, -4.449], [2.518, 7.553, -3.561], [2.518, 0.0, -3.561], [2.518, 2.518, -3.561], [2.518, 5.036, -3.561], [0.0, 7.553, -3.561], [0.0, 0.0, -3.561], [0.0, 2.518, -3.561], [5.036, 5.036, -3.561], [2.518, 8.812, -2.67], [2.518, 1.259, -2.67], [2.518, 3.777, -2.67], [2.518, 6.294, -2.67], [0.0, 8.812, -2.67], [0.0, 1.259, -2.67], [5.036, 3.777, -2.67], [5.036, 6.294, -2.67], [3.777, 6.294, -1.78], [3.777, 8.812, -1.78], [3.777, 1.259, -1.78], [3.777, 3.777, -1.78], [1.259, 6.294, -1.78], [1.259, 8.812, -1.78], [1.259, 1.259, -1.78], [1.259, 3.777, -1.78], [3.777, 7.553, -0.89], [3.777, 10.071, -0.89], [3.777, 2.518, -0.89], [3.777, 5.036, -0.89], [1.259, 7.553, -0.89], [1.259, 10.071, -0.89], [1.259, 2.518, -0.89], [1.259, 5.036, -0.89], [0.0, 5.036, 0.0], [0.0, 7.553, 0.0], [0.0, 0.0, 0.0], [0.0, 2.518, 0.0], [2.518, 5.036, 0.0], [2.518, 7.553, 0.0], [2.518, 0.0, 0.0], [2.518, 2.518, 0.0], [0.0, 6.294, 0.89], [0.0, 8.812, 0.89], [0.0, 1.259, 0.89], [5.036, 3.777, 0.89], [2.518, 6.294, 0.89], [2.518, 8.812, 0.89], [2.518, 1.259, 0.89], [2.518, 3.777, 0.89], [1.259, 3.777, 1.78], [1.259, 6.294, 1.78], [1.259, 8.812, 1.78], [1.259, 1.259, 1.78], [3.777, 3.777, 1.78], [3.777, 6.294, 1.78], [3.777, 8.812, 1.78], [3.777, 1.259, 1.78], [1.259, 5.036, 2.67], [1.259, 7.553, 2.67], [1.259, 0.0, 2.67], [1.259, 2.518, 2.67], [3.777, 5.036, 2.67], [3.777, 7.553, 2.67], [3.777, 0.0, 2.67], [3.777, 2.518, 2.67], [2.518, 2.518, 3.561], [2.518, 5.036, 3.561], [2.518, 7.553, 3.561], [2.518, 0.0, 3.561], [5.036, 2.518, 3.561], [5.036, 5.036, 3.561], [5.036, 7.553, 3.561], [0.0, 0.0, 3.561], [2.518, 6.293, 4.446], [2.514, 1.26, 4.445], [2.514, 3.778, 4.447], [2.514, 8.81, 4.445], [5.029, 8.81, 4.458], [5.031, 3.78, 4.459], [-0.001, 1.26, 4.456], [5.033, 6.292, 4.457], [3.758, 1.266, 5.336], [1.273, 3.78, 5.341], [1.269, 8.807, 5.337], [3.755, 8.807, 5.341], [1.272, 1.264, 5.339], [1.275, 6.292, 5.338], [3.756, 3.777, 5.343], [3.759, 6.29, 5.339], [3.754, 10.075, 6.22], [1.27, 10.072, 6.218], [3.752, 2.522, 6.227], [1.275, 7.545, 6.229], [1.269, 5.037, 6.236], [1.273, 2.524, 6.227], [3.754, 7.544, 6.228], [3.754, 5.036, 6.234], [5.032, 0.0, 7.053], [5.03, 2.522, 7.058], [-0.006, 7.541, 7.062], [5.029, 5.033, 7.076], [2.508, 10.074, 7.171], [2.512, 2.52, 7.182], [2.516, 7.545, 7.186], [2.515, 5.035, 7.193], [-0.004, 8.799, 7.885], [-0.009, 1.276, 7.89], [-0.007, 3.774, 7.92], [-0.006, 6.286, 7.925], [2.516, 8.816, 8.097], [2.508, 1.256, 8.103], [2.503, 3.772, 8.118], [2.512, 6.293, 8.135], [1.163, 8.815, 8.901], [3.861, 1.264, 8.91], [1.153, 1.265, 8.911], [3.865, 8.814, 8.902], [1.146, 3.772, 8.94], [3.867, 3.773, 8.932], [1.156, 6.288, 8.95], [3.866, 6.29, 8.948], [0.728, 0.004, 9.633], [4.295, 0.005, 9.632], [0.746, 7.566, 9.682], [4.273, 7.565, 9.684], [0.77, 2.504, 9.723], [4.238, 2.507, 9.722], [4.207, 5.029, 9.744], [0.816, 5.032, 9.751], [2.523, 4.617, 11.112], [2.518, 9.663, 11.535], [5.021, 7.806, 11.694], [1.247, 2.448, 11.762], [3.798, 2.407, 11.78], [2.517, 6.825, 12.38], [0.152, 0.343, 13.091], [5.032, 5.308, 13.087], [2.515, 3.817, 13.779], [3.583, 8.556, 14.096], [1.056, 8.113, 14.234], [-0.009, 2.632, 14.368], [2.51, 1.23, 15.332], [2.688, 6.225, 15.108], [0.007, 9.898, 15.918], [3.717, 4.086, 16.248], [1.199, 4.271, 16.16], [2.514, 8.485, 16.624], [0.009, 7.143, 17.264], [0.052, 2.118, 17.284], [2.544, 5.825, 17.949], [1.316, 0.097, 18.354], [3.839, 0.015, 18.387], [0.023, 4.406, 18.655], [2.55, 3.01, 19.244], [2.456, 8.086, 19.468], [0.032, 1.608, 20.207]]}, "structure_relaxed_in_r2scan": {"lattice_angstrom": [[5.035, 0.0, 0.0], [0.0, 10.071, 0.0], [0.02, -4.586, 33.702]], "species": ["Pd", "Pd", "Pd", "La", "Pd", "Pd", "Pd", "Pd", "Pd", "La", "Pd", "C", "C", "C", "C", "C", "C", "C", "C", "C", "C", "C", "C", "C", "C", "C", "C", "C", "C", "C", "C", "C", "C", "C", "C", "C", "C", "C", "C", "C", "C", "C", "C", "C", "C", "C", "C", "C", "C", "C", "C", "C", "C", "C", "C", "C", "C", "C", "C", "C", "C", "C", "C", "C", "C", "C", "C", "C", "C", "C", "C", "C", "C", "C", "C", "C", "C", "C", "C", "C", "C", "C", "C", "C", "C", "C", "C", "C", "C", "C", "C", "C", "C", "C", "C", "C", "C", "C", "C", "C", "C", "C", "C", "C", "C", "C", "C", "C", "C", "C", "C", "C", "C", "C", "C", "C", "C", "C", "C", "C", "C", "C", "C", "C", "C", "C", "C", "C", "C", "C", "C", "C", "C", "C", "C", "C", "C", "C", "C", "C", "C", "C", "C", "C", "C", "C", "C", "C", "C", "C", "C", "C", "C", "C", "C", "C", "C", "C", "C", "C", "C", "C", "C", "C", "C", "C", "C", "C", "C", "C", "C", "C", "C", "C", "C", "C", "C", "C", "C", "C", "C", "C", "C", "C", "C", "C", "C", "Pd", "La", "Pd", "Pd", "Pd", "Pd", "Pd", "La", "Pd", "Pd", "Pd", "Pd", "La", "Pd", "Pd", "Pd", "Pd", "Pd", "La", "Pd", "Pd", "Pd", "Pd", "Pd", "La", "Pd", "Pd"], "cartesian_positions_angstrom": [[3.926, 0.588, -13.29], [1.397, 0.313, -13.225], [2.528, 4.997, -12.915], [5.047, 3.484, -12.239], [4.958, 8.445, -12.185], [2.529, 1.967, -11.508], [1.224, 6.337, -10.897], [3.797, 6.321, -10.88], [0.022, 0.99, -10.785], [2.507, 9.081, -10.631], [2.509, 4.181, -10.186], [0.795, 3.773, -8.851], [4.235, 3.774, -8.846], [4.252, 6.291, -8.833], [0.784, 6.291, -8.836], [0.748, 1.245, -8.796], [4.287, 1.244, -8.797], [0.748, 8.805, -8.762], [4.288, 8.804, -8.763], [3.866, 2.517, -8.062], [1.166, 2.519, -8.063], [1.16, 5.032, -8.039], [3.868, 5.036, -8.038], [3.865, 7.538, -8.033], [1.169, 7.538, -8.034], [3.866, 10.068, -8.019], [1.166, 10.069, -8.017], [2.515, 2.522, -7.247], [2.514, 5.04, -7.228], [2.515, -0.003, -7.216], [2.516, 7.541, -7.227], [5.036, 2.525, -7.033], [5.032, 5.036, -7.026], [5.035, 0.01, -6.999], [5.035, 7.534, -7.012], [2.518, 1.266, -6.3], [2.516, 3.779, -6.302], [2.517, 6.289, -6.288], [2.516, 8.802, -6.295], [5.036, 3.778, -6.182], [-0.001, 1.27, -6.172], [5.035, 6.285, -6.169], [-0.0, 8.808, -6.173], [1.273, 3.774, -5.346], [3.761, 3.776, -5.349], [1.273, 6.291, -5.336], [1.275, 1.265, -5.342], [3.762, 6.291, -5.338], [3.76, 1.264, -5.34], [3.76, 8.811, -5.341], [1.274, 8.811, -5.34], [3.76, 5.032, -4.454], [3.76, 2.521, -4.453], [1.275, 2.519, -4.452], [1.275, 5.031, -4.454], [1.274, 0.002, -4.454], [3.761, 7.552, -4.452], [1.275, 7.552, -4.452], [3.761, 0.0, -4.452], [2.518, 7.553, -3.561], [2.518, 0.0, -3.561], [2.518, 2.518, -3.561], [2.518, 5.036, -3.561], [0.0, 7.553, -3.561], [0.0, 0.0, -3.561], [0.0, 2.518, -3.561], [5.036, 5.036, -3.561], [2.518, 8.812, -2.67], [2.518, 1.259, -2.67], [2.518, 3.777, -2.67], [2.518, 6.294, -2.67], [0.0, 8.812, -2.67], [0.0, 1.259, -2.67], [5.036, 3.777, -2.67], [5.036, 6.294, -2.67], [3.777, 6.294, -1.78], [3.777, 8.812, -1.78], [3.777, 1.259, -1.78], [3.777, 3.777, -1.78], [1.259, 6.294, -1.78], [1.259, 8.812, -1.78], [1.259, 1.259, -1.78], [1.259, 3.777, -1.78], [3.777, 7.553, -0.89], [3.777, 10.071, -0.89], [3.777, 2.518, -0.89], [3.777, 5.036, -0.89], [1.259, 7.553, -0.89], [1.259, 10.071, -0.89], [1.259, 2.518, -0.89], [1.259, 5.036, -0.89], [0.0, 5.036, 0.0], [0.0, 7.553, 0.0], [0.0, 0.0, 0.0], [0.0, 2.518, 0.0], [2.518, 5.036, 0.0], [2.518, 7.553, 0.0], [2.518, 0.0, 0.0], [2.518, 2.518, 0.0], [0.0, 6.294, 0.89], [0.0, 8.812, 0.89], [0.0, 1.259, 0.89], [5.036, 3.777, 0.89], [2.518, 6.294, 0.89], [2.518, 8.812, 0.89], [2.518, 1.259, 0.89], [2.518, 3.777, 0.89], [1.259, 3.777, 1.78], [1.259, 6.294, 1.78], [1.259, 8.812, 1.78], [1.259, 1.259, 1.78], [3.777, 3.777, 1.78], [3.777, 6.294, 1.78], [3.777, 8.812, 1.78], [3.777, 1.259, 1.78], [1.259, 5.036, 2.67], [1.259, 7.553, 2.67], [1.259, 0.0, 2.67], [1.259, 2.518, 2.67], [3.777, 5.036, 2.67], [3.777, 7.553, 2.67], [3.777, 0.0, 2.67], [3.777, 2.518, 2.67], [2.518, 2.518, 3.561], [2.518, 5.036, 3.561], [2.518, 7.553, 3.561], [2.518, 0.0, 3.561], [5.036, 2.518, 3.561], [5.036, 5.036, 3.561], [5.036, 7.553, 3.561], [0.0, 0.0, 3.561], [2.521, 6.293, 4.445], [2.521, 1.26, 4.442], [2.519, 3.778, 4.444], [2.522, 8.811, 4.445], [5.04, 8.812, 4.458], [5.039, 3.778, 4.458], [0.004, 1.259, 4.455], [5.04, 6.294, 4.457], [3.763, 1.257, 5.338], [1.278, 3.778, 5.344], [1.28, 8.805, 5.344], [3.764, 8.809, 5.343], [1.28, 1.256, 5.339], [1.279, 6.29, 5.343], [3.761, 3.776, 5.342], [3.763, 6.288, 5.343], [3.767, 10.071, 6.229], [1.278, 10.069, 6.228], [3.759, 2.516, 6.227], [1.282, 7.543, 6.234], [1.282, 5.035, 6.237], [1.279, 2.517, 6.226], [3.763, 7.545, 6.232], [3.762, 5.033, 6.238], [5.04, 0.004, 7.064], [5.037, 2.524, 7.056], [0.004, 7.55, 7.061], [5.04, 5.039, 7.069], [2.522, 10.068, 7.181], [2.519, 2.519, 7.184], [2.523, 7.547, 7.191], [2.521, 5.037, 7.195], [0.003, 8.806, 7.893], [0.003, 1.277, 7.904], [0.004, 3.777, 7.908], [0.004, 6.293, 7.921], [2.522, 8.809, 8.112], [2.522, 1.259, 8.112], [2.526, 3.774, 8.116], [2.522, 6.293, 8.138], [1.172, 8.814, 8.914], [3.866, 1.271, 8.924], [1.175, 1.268, 8.922], [3.872, 8.814, 8.91], [1.168, 3.77, 8.921], [3.88, 3.774, 8.926], [1.172, 6.293, 8.952], [3.871, 6.29, 8.951], [0.747, 0.007, 9.658], [4.289, 0.006, 9.653], [0.748, 7.566, 9.687], [4.289, 7.564, 9.686], [0.786, 2.516, 9.72], [4.254, 2.518, 9.728], [4.243, 5.035, 9.737], [0.802, 5.033, 9.73], [2.534, 4.625, 11.075], [2.546, 9.794, 11.522], [5.015, 7.814, 11.675], [1.249, 2.482, 11.761], [3.822, 2.465, 11.795], [2.507, 6.835, 12.41], [0.139, 0.348, 13.086], [5.028, 5.315, 13.132], [2.492, 3.812, 13.805], [3.581, 8.566, 14.085], [1.052, 8.128, 14.219], [-0.032, 2.607, 14.405], [2.49, 1.25, 15.402], [2.696, 6.222, 15.101], [-0.005, 9.87, 15.92], [3.647, 4.037, 16.281], [1.128, 4.333, 16.147], [2.507, 8.473, 16.61], [0.003, 7.144, 17.293], [0.078, 2.114, 17.287], [2.536, 5.816, 17.967], [1.274, 0.038, 18.374], [3.796, 0.038, 18.367], [0.01, 4.416, 18.662], [2.546, 2.969, 19.183], [2.491, 8.066, 19.489], [0.032, 1.606, 20.19]]}}], "notes_on_the_results": {"notes": ["the search could add or remove atoms at the chemical potentials given, as if from a reservoir, and the interface energy includes what that gained; had the two crystals been their only source, with pure elements left over, the same cells would give 4.36 J/m², or less if those elements reacted in turn"]}, "run_times": ["structure search with the learned potential PET-MAD, 3 runs (197 to 216 atoms): 1,085 to 1,117 s each on 16 vCPUs (AMD EPYC).", "r²SCAN relaxation in our DFT code, 3 runs (197 to 216 atoms): 505 to 688 s each on 16 vCPUs (AMD EPYC).", "r²SCAN single point in our DFT code (197 atoms): 576 s on 16 vCPUs (AMD EPYC).", "r²SCAN single point in our DFT code, 2 runs (214 to 216 atoms): 215 to 244 s each on 16 vCPUs (AMD EPYC)."]}